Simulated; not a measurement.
{"material": "amorphous SiO₂/largely crystalline HfO₂ with an oxide layer of Sn, at 3.6×10¹⁴ cations/cm²", "family": "thinner and thicker dipole layers between amorphous silica and largely crystalline hafnia", "design": {"dopant": "Sn", "codopant": null, "share": 50, "cations": 4}, "added_cations_1e14_per_cm2": {"Sn": 3.63}, "method": "Learned potentials made this structure. NEP89 quenched the two films, and PET-MAD relaxed them, and then, with every mass set to 25 u, melted the middle of the stack at 5000 K, held it at 3200 K for 4.5 ps, cooled it to 1400 K in 9 ps and then to 100 K, and relaxed it. r²SCAN at 500 eV (PAW, Γ point, dipole correction) then relaxed it for up to 12 steps, towards 0.12 eV/Å. Atoms tagged 0 stayed where the potentials put them, and those tagged 2 moved as one body. The undoped stacks' and crystalline oxides' values were calculated beforehand in the DFT code, with the same PAW files. A threshold shift is the vacuum step of a blank, which is the same stack with a layer of HfO₂, less this stack's. The blank's layer has as many cations as this one. What HSE06 adds to the blank is taken from a blank with eight. No cell was tested for whether bonds still join the silica to the hafnia.", "check_against_measurements": "At this dose the method failed its check. With La, Al and Y, mean shifts from the blank were 0.165 V off, where predicting no shift gives 0.166, though the three came out in the measured order. From the stack with no layer, which wasn't the check's zero, they were 0.05 V off. The measured values were interpolated or scaled from other doses, and the other elements and quantities are unchecked at this one. No measured shift was compared for Sn.", "limits": "There is no silicon channel, gate metal or fixed charge, and the layer was put at the interface by hand. The potentials have no explicit long-range electrostatics. PET-MAD's energies favour large dipoles more than r²SCAN's do, so it probably exaggerates differences between layers. The slab's free faces can set its gap. The melt's height is fixed by an assumed volume for each oxide, which the added thickness mostly repeats.", "note": "This is one small glass. Its step scatters from glass to glass by 0.6 to 1.2 V, depending on the layer, so only the mean of many is a prediction. A state's shares are as the DFT code divides it among the atoms, and another division would give other shares.", "zero_of_the_shifts": "The blank only adds HfO₂ to HfO₂, which should shift nothing, yet its vacuum step lies 0.21 ± 0.05 V from that of the stack with no layer, for an unknown cause. So the zero of these shifts is unsure by about that much, and those from the blank were mostly more negative than the measured ones. This layer's mean shift is negative from the blank and positive from the stack with no layer, so the calculation doesn't show which way it moves a threshold.", "threshold_shift_of_all_cells_V": {"mean": -0.082, "standard_error": 0.066, "cells": 118, "mean_from_the_stack_with_no_layer": 0.111}, "r2SCAN": {"vacuum_step_hafnia_less_silica_eV": -0.19, "slab_gap_eV": 3.476, "highest_filled_state_shares": {"O": 0.95, "Si": 0.0, "Hf": 0.05, "Sn": 0.0}, "lowest_empty_state_shares": {"O": 0.59, "Si": 0.03, "Hf": 0.15, "Sn": 0.23}, "threshold_shift_V": -1.273, "largest_force_left_eV_per_angstrom": 0.079, "dopants": {"Sn": {"effective_coordination_number": 5.21, "oxygen_bond_angstrom": 2.034, "share_of_its_oxygens_on_Si": 0.14, "share_of_its_oxygens_on_Hf": 0.86}}, "Si_O_Si_bridges": 44, "oxygens_on_one_Si": 7, "O_O_bonds": 0}, "structure_from_the_learned_potentials": {"cell_angstrom": [10.5, 10.5, 28.0], "elements": "O Si O Si O O Si Si O Si O Si O O O O Si O O O O Si Si O O O Si O O O O O Si O O O O Si O O O O Si O O Si Si Si O O O Si O O Si O O O O O O Si Si O O O O O Si Si Si Si O O O O O Hf O Hf O Hf O O O O Hf O O O Hf O O O Hf Hf O O O O O Hf O O O Hf O O O O O Hf Hf Hf Hf Hf Hf O O Hf O O O O Hf Hf O Hf O O Hf O Hf O O O O Hf Hf Hf O O O O O O O O Sn Sn O O Sn O O Sn", "tags": "110001111000001110101000011001101010100010010100000011001001111111111100121211121111221212211211111221221222122112122122212212122222111122121211111111111111", "positions_angstrom": [[4.114, 7.529, 13.269], [5.394, 2.349, 12.578], [5.775, 4.204, 5.662], [0.482, 7.724, 6.306], [7.397, 4.171, 7.672], [3.049, 3.614, 10.008], [5.512, 10.264, 10.966], [2.784, 6.933, 12.339], [6.295, 3.636, 12.092], [7.151, 4.893, 6.226], [1.87, 5.605, 8.541], [2.647, 4.184, 8.551], [4.549, 8.046, 6.564], [10.038, 4.964, 7.537], [7.036, 2.658, 9.766], [7.287, 5.217, 10.253], [6.465, 6.557, 9.905], [0.224, 9.252, 5.761], [7.66, 7.662, 9.799], [6.677, 8.81, 7.676], [5.268, 1.288, 11.382], [1.114, 0.074, 6.214], [10.056, 5.0, 5.906], [2.691, 8.866, 8.467], [0.391, 0.531, 7.582], [1.08, 3.652, 11.654], [2.558, 3.002, 11.394], [0.072, 7.45, 7.881], [1.223, 1.496, 5.433], [10.342, 5.607, 10.131], [0.003, 1.114, 12.205], [8.544, 4.627, 5.402], [2.78, 8.949, 10.078], [0.797, 4.043, 5.426], [7.974, 1.478, 12.366], [3.434, 2.932, 5.717], [6.766, 10.165, 9.93], [5.918, 7.465, 7.195], [4.088, 4.281, 7.816], [10.306, 6.548, 5.424], [3.01, 5.329, 12.398], [8.363, 1.619, 7.767], [0.286, 5.98, 8.562], [2.384, 1.413, 11.372], [2.669, 10.062, 6.267], [7.337, 3.764, 10.89], [9.507, 0.617, 8.39], [7.537, 9.067, 9.022], [5.611, 6.534, 8.487], [2.092, 7.518, 6.254], [8.942, 9.605, 8.494], [4.738, 3.371, 6.62], [9.032, 3.498, 11.244], [9.574, 1.21, 9.914], [7.131, 2.637, 8.157], [1.788, 3.089, 7.679], [10.056, 5.368, 12.899], [5.706, 2.26, 7.39], [6.842, 6.506, 6.258], [6.321, 9.482, 15.08], [4.154, 9.761, 10.278], [9.229, 1.654, 11.429], [5.661, 7.748, 12.571], [5.536, 6.915, 11.169], [6.914, 7.28, 13.43], [2.889, 7.504, 10.819], [5.804, 9.322, 12.234], [1.492, 9.676, 10.778], [1.38, 0.293, 11.974], [10.322, 4.668, 11.483], [1.808, 2.898, 6.042], [3.081, 8.616, 6.901], [1.625, 10.2, 13.447], [2.062, 9.134, 22.594], [9.03, 5.358, 18.881], [5.563, 9.132, 22.59], [4.131, 8.602, 16.972], [0.275, 6.705, 18.481], [7.149, 1.001, 16.602], [3.813, 2.734, 22.157], [4.199, 3.531, 17.758], [5.679, 10.02, 16.87], [5.886, 5.807, 18.745], [2.295, 5.942, 14.853], [3.816, 4.204, 20.766], [7.315, 4.203, 20.775], [0.387, 6.429, 14.409], [2.071, 6.691, 22.539], [9.463, 2.666, 17.921], [0.312, 4.207, 20.778], [7.312, 2.73, 22.161], [3.817, 0.548, 16.921], [5.649, 0.707, 18.802], [9.062, 6.69, 22.546], [2.271, 4.338, 17.227], [0.282, 1.243, 18.41], [7.713, 5.973, 16.558], [5.827, 1.778, 13.978], [1.722, 5.28, 18.921], [2.066, 3.883, 22.586], [7.317, 1.478, 20.575], [2.354, 9.496, 17.347], [3.821, 6.732, 20.58], [0.305, 1.481, 20.58], [5.046, 4.278, 15.02], [5.565, 5.321, 21.063], [0.31, 9.452, 20.781], [7.316, 6.73, 20.584], [9.235, 7.935, 18.444], [3.811, 9.452, 20.774], [9.061, 3.881, 22.594], [8.877, 4.298, 16.866], [5.564, 4.939, 16.891], [3.814, 7.983, 22.167], [7.752, 1.504, 14.622], [0.312, 7.986, 22.174], [9.063, 5.322, 21.07], [2.12, 0.249, 18.983], [5.564, 1.438, 22.526], [7.313, 7.982, 22.171], [3.812, 1.477, 20.575], [9.0, 0.396, 18.954], [7.315, 9.45, 20.776], [5.564, 6.688, 22.54], [3.7, 7.27, 15.571], [0.311, 2.734, 22.164], [7.035, 3.56, 17.609], [5.564, 0.066, 21.057], [0.315, 6.733, 20.589], [9.061, 9.133, 22.598], [2.061, 0.069, 21.063], [5.56, 3.88, 22.587], [7.524, 1.756, 18.425], [6.852, 8.479, 17.396], [2.123, 3.39, 15.411], [9.61, 7.908, 14.919], [2.061, 1.442, 22.531], [9.061, 0.07, 21.064], [7.326, 7.785, 15.337], [2.066, 5.323, 21.064], [3.786, 2.987, 12.589], [9.059, 1.439, 22.537], [1.65, 8.07, 18.401], [8.553, 3.207, 15.211], [1.812, 8.46, 15.583], [0.172, 5.474, 16.544], [1.373, 7.404, 12.962], [0.669, 0.1, 16.727], [0.302, 9.698, 14.898], [7.547, 6.925, 18.53], [1.827, 2.605, 18.218], [9.154, 0.161, 14.619], [3.714, 1.751, 18.5], [3.644, 5.819, 16.946], [5.594, 6.775, 15.638], [3.323, 4.288, 14.162]]}, "structure_after_r2SCAN": {"cell_angstrom": [10.5, 10.5, 28.0], "elements": "O Si O Si O O Si Si O Si O Si O O O O Si O O O O Si Si O O O Si O O O O O Si O O O O Si O O O O Si O O Si Si Si O O O Si O O Si O O O O O O Si Si O O O O O Si Si Si Si O O O O O Hf O Hf O Hf O O O O Hf O O O Hf O O O Hf Hf O O O O O Hf O O O Hf O O O O O Hf Hf Hf Hf Hf Hf O O Hf O O O O Hf Hf O Hf O O Hf O Hf O O O O Hf Hf Hf O O O O O O O O Sn Sn O O Sn O O Sn", "tags": "110001111000001110101000011001101010100010010100000011001001111111111100121211121111221212211211111221221222122112122122212212122222111122121211111111111111", "positions_angstrom": [[4.16, 7.598, 13.19], [5.394, 2.429, 12.546], [5.775, 4.204, 5.662], [0.482, 7.724, 6.306], [7.397, 4.171, 7.672], [3.076, 3.643, 9.994], [5.51, 10.352, 10.905], [2.838, 7.005, 12.259], [6.297, 3.709, 12.051], [7.151, 4.893, 6.226], [1.87, 5.605, 8.541], [2.647, 4.184, 8.551], [4.549, 8.046, 6.564], [10.038, 4.964, 7.537], [7.066, 2.674, 9.76], [7.326, 5.228, 10.216], [6.485, 6.555, 9.89], [0.224, 9.252, 5.761], [7.671, 7.668, 9.79], [6.677, 8.81, 7.676], [5.291, 1.369, 11.348], [1.114, 0.074, 6.214], [10.056, 5.0, 5.906], [2.691, 8.866, 8.467], [0.391, 0.531, 7.582], [1.097, 3.714, 11.634], [2.568, 3.061, 11.382], [0.072, 7.45, 7.881], [1.223, 1.496, 5.433], [10.336, 5.649, 10.12], [0.032, 1.18, 12.173], [8.544, 4.627, 5.402], [2.805, 9.034, 10.055], [0.797, 4.043, 5.426], [7.979, 1.551, 12.282], [3.434, 2.932, 5.717], [6.776, 10.202, 9.892], [5.918, 7.465, 7.195], [4.088, 4.281, 7.816], [10.306, 6.548, 5.424], [3.046, 5.405, 12.3], [8.363, 1.619, 7.767], [0.286, 5.98, 8.562], [2.401, 1.478, 11.314], [2.669, 10.062, 6.267], [7.37, 3.786, 10.876], [9.507, 0.617, 8.39], [7.537, 9.067, 9.022], [5.611, 6.534, 8.487], [2.092, 7.518, 6.254], [8.942, 9.605, 8.494], [4.738, 3.371, 6.62], [9.068, 3.551, 11.23], [9.613, 1.248, 9.888], [7.131, 2.637, 8.157], [1.788, 3.089, 7.679], [10.104, 5.473, 12.876], [5.706, 2.26, 7.39], [6.842, 6.506, 6.258], [6.486, 9.758, 14.903], [4.152, 9.901, 10.185], [9.266, 1.716, 11.392], [5.7, 7.812, 12.496], [5.553, 6.92, 11.139], [6.998, 7.424, 13.315], [2.976, 7.588, 10.755], [5.756, 9.384, 12.154], [1.506, 9.74, 10.744], [1.412, 0.365, 11.932], [10.346, 4.736, 11.485], [1.808, 2.898, 6.042], [3.081, 8.616, 6.901], [1.693, 10.305, 13.405], [2.175, 9.454, 22.394], [9.141, 5.664, 18.69], [5.675, 9.452, 22.39], [4.191, 8.895, 16.686], [0.394, 7.016, 18.29], [7.245, 1.241, 16.467], [3.926, 3.055, 21.956], [4.304, 3.788, 17.581], [5.762, 10.281, 16.675], [6.004, 6.076, 18.569], [2.358, 6.072, 14.775], [3.928, 4.524, 20.565], [7.427, 4.523, 20.574], [0.444, 6.612, 14.342], [2.184, 7.011, 22.339], [9.578, 2.954, 17.751], [0.425, 4.527, 20.578], [7.424, 3.05, 21.961], [3.909, 0.823, 16.729], [5.751, 0.968, 18.617], [9.174, 7.01, 22.346], [2.355, 4.601, 17.061], [0.389, 1.532, 18.23], [7.804, 6.209, 16.36], [5.832, 1.9, 13.955], [1.8, 5.566, 18.711], [2.179, 4.203, 22.386], [7.429, 1.798, 20.375], [2.437, 9.754, 17.168], [3.933, 7.053, 20.38], [0.417, 1.801, 20.38], [5.126, 4.522, 14.861], [5.678, 5.642, 20.862], [0.423, 9.773, 20.58], [7.428, 7.051, 20.384], [9.338, 8.214, 18.093], [3.924, 9.772, 20.574], [9.173, 4.202, 22.394], [8.957, 4.526, 16.663], [5.67, 5.189, 16.739], [3.926, 8.304, 21.967], [7.805, 1.669, 14.516], [0.425, 8.306, 21.974], [9.175, 5.643, 20.87], [2.237, 0.534, 18.777], [5.676, 1.759, 22.326], [7.425, 8.303, 21.97], [3.924, 1.798, 20.374], [9.119, 0.678, 18.757], [7.427, 9.77, 20.576], [5.676, 7.008, 22.34], [3.767, 7.443, 15.436], [0.424, 3.055, 21.964], [7.142, 3.815, 17.43], [5.676, 0.386, 20.857], [0.427, 7.053, 20.388], [9.173, 9.454, 22.398], [2.174, 0.39, 20.863], [5.672, 4.201, 22.387], [7.636, 2.024, 18.264], [6.881, 8.722, 17.231], [2.176, 3.516, 15.301], [9.63, 8.097, 14.746], [2.173, 1.763, 22.331], [9.173, 0.39, 20.864], [7.423, 8.027, 15.187], [2.178, 5.643, 20.864], [3.795, 3.05, 12.557], [9.171, 1.76, 22.337], [1.786, 8.369, 18.298], [8.62, 3.393, 15.036], [1.764, 8.555, 15.508], [0.247, 5.709, 16.356], [1.442, 7.519, 12.857], [0.766, 0.356, 16.553], [0.329, 9.852, 14.815], [7.663, 7.195, 18.335], [1.945, 2.892, 18.072], [9.226, 0.353, 14.522], [3.821, 2.014, 18.309], [3.758, 6.062, 16.845], [5.668, 7.021, 15.489], [3.378, 4.422, 14.08]]}, "run_times": ["melt and quench of 2 cells with the learned potential PET-MAD, 64 runs (156 atoms): 2,024 to 5,084 s each on 4 vCPUs (AMD EPYC, Intel Xeon).", "r²SCAN relaxation, 128 runs (156 atoms): 91 to 918 s each on 16 vCPUs (AMD EPYC, Intel Xeon).", "HSE06 single point, 4 runs (156 atoms): 401 to 711 s each on 16 vCPUs (AMD EPYC, Intel Xeon)."]}